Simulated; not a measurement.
{"formula": "Fr4NpO5", "space_group": "I4", "property": "orbital make-up of the electronic states", "method": {"name": "r²SCAN+U (U = 1 eV on Np), with Löwdin's projections of the states", "program": "dft", "known_error": "We haven't tested it with a U on an f shell, and without a U another choice of orbitals often changes a share by 10 to 60% of itself, and typically moves a centre by 0.1 eV, or by 0.3 for an early metal's d and 0.7 for a metal's p."}, "notes": ["The DFT code projects the states on free atoms' orbitals, made orthogonal by Löwdin's method, and our own script averages over energy, so counts and shares are approximate.", "A shell's centre is the mean energy of the middle 80% of its filled states, over all its element's atoms, and its marks are the means around their 10% and 90% points. Its count includes its share of the bonds, so a formally empty shell has one too.", "What a shell has below the lowest energy that is counted, as in the 2s bands of N, O and F, is left out, so its count can be short.", "Energies are from the valence-band top, and states are counted down to −12 eV. A shell may have gaps between its marks, so its centre is a mean and needn't be a level. Weight in a distant band can pull a mark far out, and the centre too.", "The U lowers the filled states of the shell that it acts on and raises the empty ones, so these figures depend on its size.", "In reality the 5f states of Np are much changed by spin–orbit coupling and by correlation, which are left out, so their figures are only a rough guide.", "The shares of the highest filled and the lowest empty state are means over any states that are degenerate with them. Those within 0.3 eV can differ, since a flatter band nearby can outweigh that state.", "The rest of the states lies in shells that aren't named, such as most elements' outer s, or in no orbital, as between the atoms. Most metals' empty p shells aren't projected on, so their neighbours' counts and shares take in part of that weight.", "The d shell of Np is wide enough to take in part of the neighbours' states, so its weight in the filled states can be too high.", "The remaining notes are on the crystal's structure and ground state.", "Nearly all the compounds of Fr from which the hull is built are copies of like elements' compounds, so a missing competing phase is likelier than usual.", "The ground state's moments on neptunium are the spins alone, without the orbital moments that spin–orbit coupling brings. The real moments on neptunium, and their order, may be quite different, or they may vanish.", "With spin–orbit coupling a gap in r²SCAN+U is usually too narrow, so it needn't be nearer the real one than the gap without.", "r²SCAN+U can choose the wrong magnetic order, or give one to a crystal that really has none."], "caution": "The crystal's structure or ground state is in some doubt; see the notes after the results.", "values": {"filled_shells": {"Np 6d": {"electrons_per_atom": 1.8, "centre_eV": -2.63, "lower_mark_eV": -5.4, "upper_mark_eV": -1.9}, "Np 5f": {"electrons_per_atom": 3.6, "centre_eV": -1.21, "lower_mark_eV": -2.2, "upper_mark_eV": -0.2}, "O 2p": {"electrons_per_atom": 4.8, "centre_eV": -1.67, "lower_mark_eV": -3.1, "upper_mark_eV": -0.4}}, "shares_within_0.3_eV_of_the_valence_band_top_percent": {"O 2p": 62, "Np 5f": 30, "the rest": 8}, "shares_within_0.3_eV_of_the_conduction_band_bottom_percent": {"Np 5f": 72, "O 2p": 8, "Np 6d": 6, "the rest": 14}, "shares_of_the_highest_filled_state_percent": {"O 2p": 85, "Np 5f": 4, "the rest": 11}, "shares_of_the_lowest_empty_state_percent": {"Np 5f": 75, "O 2p": 6, "Np 6d": 5, "the rest": 14}, "other_spins_edge_below_the_valence_band_top_eV": 0.06, "other_spins_edge_above_the_conduction_band_bottom_eV": 0.75, "top_and_bottom_have_opposite_spins": true}, "structure": {"cell": {"a": 9.281, "c": 5.976}, "sites": [["Fr", "8c", 0.0991, 0.2987, 0], ["Np", "2a", 0, 0, 0.4764], ["O", "2a", 0, 0, 0.1273], ["O", "8c", 0.0731, 0.2024, 0.4964]], "relaxed_in": "r²SCAN+U (U = 1 eV on Np)", "starting_structure": "a guess, made by putting other elements into another crystal's structure, with its cell estimated from like compounds, by learned potentials and a fit to DFT's volumes"}, "ground_state": {"method": "r²SCAN+U", "program": "dft", "energy_above_hull_meV_per_atom": 0, "magnetic_order": "ferromagnetic", "kind_of_order_is_decided_in_this_method": false}, "notes_on_the_results": {"notes": ["The remaining notes are on the crystal's structure and ground state.", "The magnetic order is undecided, since the lowest states are too close to rank with confidence.", "The gap depends on the order: in r²SCAN+U and on the same k-points, another state, with opposed spins and no net moment, has a gap that is 0.14 eV wider.", "The electrons with a U may settle in several states, and this is the lowest that a search found in this cell."]}, "run_times": {"this_property": ["r²SCAN+U single point with density of states (10 atoms, 5×5×5 k-mesh, 11×11×11 k-mesh for the density of states, spin-polarised): 4.2 min on 16 vCPUs (Intel Xeon)."]}}